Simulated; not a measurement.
{"formula": "Ba2ZrTiS6", "space_group": "R-3m", "property": "elastic stiffness", "method": {"name": "r²SCAN, from the stresses under small strains with the atoms relaxed, at 0 K", "program": "dft", "known_error": "In our tests of r²SCAN on semiconductors and insulators without moments, the bulk modulus was typically 6% from the measured one (167 crystals), and the shear modulus 4%, mostly too high (57). The strained cells have tetrahedra with Blöchl's correction."}, "caution": "Some of these results are doubtful; see the notes after them.", "values": {"bulk_modulus_GPa": null, "shear_modulus_GPa": null, "young_modulus_GPa": null, "poisson_ratio": null, "elastically_stable": null, "elastic_constants_GPa": null, "density_g_per_cm3": 4.13}, "structure": {"cell": {"a": 6.932, "c": 35.149}, "sites": [["Ba", "6c", 0, 0, 0.1271], ["Ba", "6c", 0, 0, 0.2918], ["Zr", "6c", 0, 0, 0.4128], ["Ti", "3a", 0, 0, 0], ["Ti", "3b", 0, 0, 0.5], ["S", "18h", 0.1618, 0.8382, 0.0397], ["S", "18h", 0.1646, 0.8354, 0.459]], "relaxed_in": "r²SCAN", "starting_structure": "a calculated one from the Alexandria database"}, "ground_state": {"method": "r²SCAN", "program": "dft", "energy_above_hull_meV_per_atom": 41, "magnetic_order": "none"}, "notes_on_the_results": {"notes": ["A strain of about 1% moves atoms by up to 0.66 Å, and that cell ends about 15 meV per atom below the relaxed crystal. So the crystal is unstable, or only a small barrier keeps it from a lower structure, and there are no reliable elastic constants. Atoms of the site S1, counting that element's sites in the structure's order, move furthest, one of them roughly along [1−2−1], under the strain ε₁ = −0.3%, ε₂ = −0.8%, ε₆ = −0.9% (x along a and y in the plane of a and b).", "A linear fit to the stresses all the same gives, in GPa, C₁₁ = 60.2, C₁₂ = 39.1, C₁₃ = 29.6, C₃₃ = 134, C₄₄ = −39.1, C₁₄ = 25.7 (atoms relaxed under strains of about 1%, x along a and y in the plane of a and b). By those the crystal would be mechanically unstable, but such a fit can't show that it is. These numbers may be far off, and don't count as results.", "That fit includes the lower structure's stress, so its numbers aren't this crystal's.", "The remaining notes are on the crystal's structure and ground state.", "In r²SCAN, a gap as narrow as this crystal's is often half the real one, or less."]}, "run_times": {"this_property": ["r²SCAN relaxation in a fixed cell for the elastic constants, 4 runs (20 atoms, 10×10×10 k-mesh): from 2.3 min (9 steps) to 2.8 min (10 steps) on 16 vCPUs (AMD EPYC), summing to 10 min."]}}